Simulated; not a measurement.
{"formula": "BaTm2NiO5", "space_group": "Pnma", "property": "orbital make-up of the electronic states", "method": {"name": "r²SCAN+U (U = 2.4 eV on Ni), with Löwdin's projections of the states", "program": "our DFT code", "known_error": "In our tests on eleven compounds of Cr to Ni, VASP's U, which acts on other orbitals than our DFT code's, gave the d states 1 to 9 points more of the valence edge, in one made the lowest empty state another band's, and moved the d states' centre up by up to 0.4 eV and the anion's p down by up to 0.6 in the five where those were compared, while another choice of orbitals often changes a share by 10 to 60% of itself."}, "notes": ["Our DFT code projects the states on free atoms' orbitals, made orthogonal by Löwdin's method, and our own script averages over energy, so counts and shares are approximate.", "A shell's centre is the mean energy of the middle 80% of its filled states, over all its element's atoms, and its marks are the means around their 10% and 90% points. Its count includes its share of the bonds, so a formally empty shell has one too.", "What a shell has below the lowest energy that is counted, as in the 2s bands of N, O and F, is left out, so its count can be short.", "Energies are from the valence-band top, and states are counted down to −12 eV, or −17 for Ba 5p. A shell may have gaps between its marks, so its centre is a mean and needn't be a level. Weight in a distant band can pull a mark far out, and the centre too.", "The U lowers the filled states of the shell that it acts on and raises the empty ones, so these figures depend on its size.", "The shares of the highest filled and the lowest empty state are means over any states that are degenerate with them. Those within 0.3 eV can differ, since a flatter band nearby can outweigh that state.", "The rest of the states lies in shells that aren't named, such as most elements' outer s, or in no orbital, as between the atoms. Most metals' empty p shells aren't projected on, so their neighbours' counts and shares take in part of that weight.", "The empty d shell of Ba is projected on for the shares, and not for the counts.", "The d shells of Ba and Tm are wide enough to take in part of the neighbours' states, so their weight in the filled states can be too high.", "These states are calculated without spin–orbit coupling, which would split Ba 5p.", "The remaining notes are on the crystal's structure and ground state.", "Tm is calculated as trivalent, with its 4f electrons held in the core, so their moment and levels are left out. Its PAW file is pslibrary's, regenerated with an added f projector that was set by agreement with VASP.", "Tm's empty 4f level may really lie below the conduction band, and narrow the gap.", "In our tests on oxides of divalent Mn or Ni, the gap in r²SCAN with a U was mostly too narrow, by up to 1.8 eV.", "r²SCAN+U can choose the wrong magnetic order, or give one to a crystal that really has none."], "structure": {"cell": {"a": 12.132, "b": 5.626, "c": 6.92}, "sites": [["Ba", "4c", 0.096, 0.25, 0.078], ["Tm", "4c", 0.208, 0.25, 0.6242], ["Tm", "4c", 0.4259, 0.25, 0.9011], ["Ni", "4c", 0.343, 0.25, 0.3051], ["O", "4c", 0.3955, 0.25, 0.5774], ["O", "8d", 0.0648, 0.5026, 0.6685], ["O", "8d", 0.2251, 0.5004, 0.3658]], "relaxed_in": "r²SCAN+U (U = 2.4 eV on Ni)", "starting_structure": "a measured one from the Crystallography Open Database"}, "values": {"filled_shells": {"Ba 5p": {"electrons_per_atom": 5.8, "centre_eV": -11.31, "lower_mark_eV": -11.6, "upper_mark_eV": -10.1}, "Tm 5d": {"electrons_per_atom": 1.3, "centre_eV": -3.14, "lower_mark_eV": -5.1, "upper_mark_eV": -1.5}, "Ni 3d": {"electrons_per_atom": 8.2, "centre_eV": -3.14, "lower_mark_eV": -5.3, "upper_mark_eV": -0.8}, "O 2p": {"electrons_per_atom": 5.1, "centre_eV": -2.37, "lower_mark_eV": -4.4, "upper_mark_eV": -0.8}}, "shares_within_0.3_eV_of_the_valence_band_top_percent": {"O 2p": 70, "Ni 3d": 23, "Tm 5d": 3, "the rest": 3}, "shares_within_0.3_eV_of_the_conduction_band_bottom_percent": {"Ni 3d": 59, "Tm 5d": 14, "O 2p": 12, "Ba 5d": 7, "the rest": 8}, "shares_of_the_highest_filled_state_percent": {"O 2p": 74, "Ni 3d": 21, "Tm 5d": 3, "Ba 5d": 1, "the rest": 2}, "shares_of_the_lowest_empty_state_percent": {"Ni 3d": 53, "Tm 5d": 19, "O 2p": 12, "Ba 5d": 7, "the rest": 9}}, "ground_state": {"method": "r²SCAN+U", "program": "our DFT code", "energy_above_hull_meV_per_atom": 0, "magnetic_order_without_4f_moments": "antiferromagnetic"}, "notes_on_the_results": {"notes": ["The highest energy at which Ba 5p holds most of the states is −10.94 eV, and the next band begins 5.40 eV above that."]}, "run_times": {"this_property": ["Our DFT code, r²SCAN+U single point with density of states, 2 runs (36 atoms, 60 k-points, 400-point k-mesh for the density of states, spin-polarised): 8.4 to 9.0 min each on 16 vCPUs (AMD EPYC).", "Of these, the runs added for the analysis of the shells (methods run: r²SCAN+U) used 2.2 vCPU-hours.", "Of these, the runs added for the analysis of the band edges (methods run: r²SCAN+U) used 2.4 vCPU-hours.", "A calculation may also rest on runs that weren't added for it."]}}